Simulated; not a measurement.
{"formula": "V6SiSb", "space_group": "Pm-3", "property": "surface energy and work function", "of": {"face": "(1 1 1)", "termination": "half a plane of Si, with 3 V at 0.73 Å beneath it as cut"}, "method": {"name": "r²SCAN on a slab", "program": "dft", "known_error": "In our r²SCAN tests, work functions were 0.2 eV too low on average and up to 0.7 (37 faces of 16 crystals), and five elements' mean surface energies within 21% of measurement; compounds' are untested."}, "notes": ["The surface stress is rough: in our test on one face of a metal, it went from 0.8 to 1.9 N/m with the mesh and the thickness.", "The cut leaves half of one plane on each side, and a face that ends in a whole plane can have very different values.", "The cut breaks 37.6 V–V (2.53 to 2.94 Å), 15.0 V–Sb (2.71 Å) and 15.0 V–Si (2.65 Å) bonds per nm², for the two new faces together.", "The slab is bare and stoichiometric. A learned potential (PET-OMat) chose its cut and starting positions, from which r²SCAN relaxed it. A reconstruction may have been missed, and no other thickness was tried.", "The values leave out spin–orbit coupling."], "values": {"surface_energy_J_per_m2": 2.31, "work_function_eV": 4.02, "tensile_surface_stress_averaged_over_directions_N_per_m": 0.5, "outer_atoms_move_out_from_slab_middle_A": {"Si": -0.38}}, "structure": {"cell": {"a": 4.799}, "sites": [["V", "6f", 0.2365, 0, 0.5], ["Si", "1a", 0, 0, 0], ["Sb", "1b", 0.5, 0.5, 0.5]], "relaxed_in": "r²SCAN", "starting_structure": "a calculated one, made by putting other elements into a structure from the Materials Project or the Crystallography Open Database and relaxing it with the learned potential PET-OMat", "slab": {"atoms": 64, "thickness_A": 11.1, "surface_cell": {"a": 6.79, "b": 11.76, "gamma": 90.0}}}, "ground_state": {"method": "r²SCAN", "program": "dft", "energy_above_hull_meV_per_atom": 25, "magnetic_order": "none"}, "notes_on_the_results": {"notes": ["Another cut of this face gives 2.33 J/m², as the mean of its two sides."]}, "run_times": {"this_property": ["The learned potential PET-OMat, first guess at the structure, which DFT may not use (8 atoms): 9 s on 4 vCPUs (Intel Xeon).", "The learned potential PET-OMat, screening and relaxations of candidate slabs, 3 runs (at most 112 atoms): from 54 s (1 face) to 2.6 min (8 faces) on 16 vCPUs, summing to 4.6 min.", "r²SCAN relaxation in a fixed cell, 6 runs (cell with vacuum): from 21 s (32 atoms, 36 k-points, 5 steps) to 3.0 min (64 atoms, 24 k-points, 12 steps) on 16 vCPUs, summing to 8.8 min.", "r²SCAN single point, 8 runs: from 23 s (16 atoms, 960 k-points) to 4.2 min (64 atoms, 40 k-points, cell with vacuum) on 16 vCPUs, summing to 9.3 min.", "r²SCAN single point, 3 runs (8 atoms): from 65 s (1,536 k-points) to 2.6 min (1,920 k-points) on 4 vCPUs (Intel Xeon), summing to 5.3 min.", "Together these used 6.4 vCPU-hours.", "These runs were for 6 cuts of its faces together."]}}